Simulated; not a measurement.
{"title": "AlCl₃(g) → AlCl₂* + Cl*, at an adatom and the nearest rest atom (bare Ge and bare Ge) on Ge(111)-2×2 with adatoms", "sort": "dissociative adsorption", "process": "epitaxy on Ge from the vapour, or its doping, pretreatment or contamination", "equation": "AlCl₃(g) → AlCl₂* + Cl*", "surface": "Ge(111)-2×2 with adatoms: one adatom over a second-layer atom (the T4 site) and one rest atom in each 2×2 unit, as a model of the clean face's larger reconstruction. It is clean. The site is an adatom and the nearest rest atom (Ge and Ge), which are bare. In the equation, * marks a group on the surface.", "molecules": ["aluminium trichloride"], "series": [{"series": "dissociative adsorption, as the reaction changes (crystal: Ge; face: (111)-2×2 with adatoms; cover of the other sites: none; at an adatom and the nearest rest atom (bare Ge and bare Ge))", "what_changes": "the reaction", "here": "AlCl₃(g) → AlCl₂* + Cl*"}, {"series": "dissociative adsorption, as the crystal changes (reaction: AlCl₃(g) → AlCl₂* + Cl*; face: (111)-2×2 with adatoms; cover of the other sites: none; site: an adatom and the nearest rest atom)", "what_changes": "the crystal", "here": "Ge, at an adatom and the nearest rest atom (bare Ge and bare Ge)"}], "method": {"slab": "The slab has 8 atomic layers, and was built at the bulk's r²SCAN+rVV10 lattice constants. Its lowest two layers are held, as is the underside's ending of H. The top's reconstruction and cover were chosen, and weren't tested against others. For this record DFT relaxed all but the 36 held atoms of the slab's 111 (Ge₉₉H₁₂), in a periodic cell of 13.86 by 13.86 Å at 60° (1.66 nm²) that is 30 Å high.", "dft": "Plane-wave PAW DFT in our DFT code, with a cutoff of 510 eV (around which the plane waves fade out), a 2×2 mesh of k-points shifted from Γ by 0.5 and 0.5 of a step, Gaussian smearing of 0.02 eV and a dipole correction. Each gas is one molecule in a box, at the same cutoff. Structures were converged on r²SCAN+rVV10's own forces, to 0.03 eV/Å unless a doubt says otherwise, by our optimiser, in which a learned potential only chooses the next point. Each energy is then a single point with a search for lower electronic states, magnetic ones included. The values in HSE06-D3(BJ), rev-vdW-DF2 and RPBE are such single points on r²SCAN+rVV10's structures, and not those methods' own minima or saddles. RPBE has no dispersion term, so can put a state that dispersion binds, as it does a large adsorbed molecule, far too high.", "search": "Paths were searched with the potential PET-MAD (PET-MAD-S 1.6, learned from r²SCAN without spin), with D3(BJ) added. From 4 choices of reacting atoms it relaxed 100 poses with the bonds half made, tried to climb from 16 of them to saddles, and drove the bonds from 10 other starts, and found 22 paths, repeats included. The choices were of these sorts: AlCl₂ goes to the Ge adatom and Cl to the Ge rest atom; AlCl₂ goes to the Ge rest atom and Cl to the Ge adatom. 3 of the lowest paths were then tried in DFT. The record gives one that runs downhill from the gas if there is one, and otherwise the lowest, preferring those without side reactions. Each saddle has a negative curvature in DFT, and was followed down on both sides. A lower path, or another reaction altogether, may exist. Any barrier between the gas and the path's start wasn't searched for in DFT.", "zero_point_terms": "They are harmonic, from the vibrations of 13 atoms at and around the reacting bonds, with all the others held. Each is for r²SCAN+rVV10's own states, and needn't suit a method whose value is between others.", "warnings": "The optimiser's points go through the program's interface for dynamics, which can warn of a trajectory's energy whenever the search jumps to an unrelated structure. A real change of electronic state at a given structure shows against its single point, and is then listed as a doubt."}, "known_errors": ["This sort of step missed our check against measurements. Against 3 measured activation energies of hydrides' and HCl's sticking on Si(001) and Ge(001), with zero-point terms added and the lowest of our mechanisms for each, r²SCAN+rVV10 was off by 0.33 eV on average (98% of their mean size), and too low in each. On the same structures the error was 0.26 eV (77%) in HSE06-D3(BJ), 0.21 eV (62%) in rev-vdW-DF2, 0.19 eV (57%) in RPBE. An apparent activation energy of sticking is only a rough measure of the saddle's energy from the gas.", "In 94 random steps of this kind, a second search with two to four times the tries found a path more than 0.1 eV lower, or one with no barrier, in 6, where barriers averaged 1.0 eV. Six slower ones hadn't ended, and neither search can find a mechanism that wasn't among its routes.", "On our structures, mostly of non-metals, VASP's single points repeated 133 of r²SCAN+rVV10's barriers to 0.008 eV on average (1% of their mean size), and 159 reaction energies to 0.012 eV (1%). A finer k-mesh moved such values by under 0.01 eV on average (under 1%), and by 0.17 eV at most.", "Energies are electronic ones, extrapolated to no smearing, with no zero-point, thermal or entropy terms and no spin–orbit coupling. They hold for this slab and coverage, and the slab's size wasn't varied for this case."], "doubts": ["Some of these results are doubtful; see the notes after them."], "reacting_bonds": {"site_and_mechanism": "AlCl₂ goes to the Ge rest atom and Cl to the Ge adatom", "bonds_to_form": ["Al112–Ge3", "Cl113–Ge110"], "bonds_to_break": ["Al112–Cl113"]}, "outcome": "One saddle was found on the path.", "values": [{"quantity": "barrier", "definition": "The energy of the saddle less that of the path's start.", "eV": {"r²SCAN+rVV10": 0.87, "HSE06-D3(BJ)": 0.8, "rev-vdW-DF2": 0.87, "RPBE": 0.69}, "agreement": "The slab's 3 methods with dispersion span 0.07 eV, or 8% of r²SCAN+rVV10's value.", "zero_point_term_to_add_eV": {"r²SCAN+rVV10": 0.0}}, {"quantity": "saddle's energy from the gas", "definition": "The energy of the saddle less that of the reactants apart. It's negative where the saddle lies below the gas's level.", "eV": {"r²SCAN+rVV10": -0.76, "HSE06-D3(BJ)": -1.06, "rev-vdW-DF2": -0.56, "RPBE": -0.02}, "agreement": "The slab's 3 methods with dispersion agree on the sign, and span 0.50 eV, or 66% of r²SCAN+rVV10's value.", "zero_point_term_to_add_eV": {"r²SCAN+rVV10": 0.02}}, {"quantity": "reverse barrier", "definition": "The energy of the saddle less that of the path's end.", "eV": {"r²SCAN+rVV10": 0.0, "HSE06-D3(BJ)": 0.01, "rev-vdW-DF2": 0.0, "RPBE": 0.01}, "agreement": "The slab's 3 methods with dispersion span 0.01 eV.", "zero_point_term_to_add_eV": {"r²SCAN+rVV10": 0.0}}, {"quantity": "adsorption energy", "definition": "The energy of the path's start less that of the reactants apart. It's negative where the gas binds, before it reacts. Only places near the reacting sites were searched.", "eV": {"r²SCAN+rVV10": -1.63, "HSE06-D3(BJ)": -1.86, "rev-vdW-DF2": -1.43, "RPBE": -0.71}, "agreement": "The slab's 3 methods with dispersion agree on the sign, and span 0.43 eV, or 26% of r²SCAN+rVV10's value. RPBE, without dispersion, has the same sign as r²SCAN+rVV10.", "zero_point_term_to_add_eV": {"r²SCAN+rVV10": 0.02}}, {"quantity": "reaction energy", "definition": "The energy of the path's end less that of the reactants apart. It's negative where the step releases energy. The product is the minimum in which this path ends, and may not be the lowest.", "eV": {"r²SCAN+rVV10": -0.76, "HSE06-D3(BJ)": -1.06, "rev-vdW-DF2": -0.55, "RPBE": -0.03}, "agreement": "The slab's 3 methods with dispersion agree on the sign, and span 0.51 eV, or 67% of r²SCAN+rVV10's value.", "zero_point_term_to_add_eV": {"r²SCAN+rVV10": 0.02}}, {"quantity": "reaction energy to the lowest product found", "definition": "The same equation's energy, to the lowest product found, which DFT relaxed from a like state that this or another case had reached on the same face. This case's series take this value. Its route or site, before it relaxed: AlCl₂ goes to the Ge adatom and Cl to the Ge rest atom. In it Ge2 is bonded to Ge14, Ge24, Ge16 and Al112; Ge3 is bonded to Cl113, Ge15, Ge17 and Ge14; Ge110 is bonded to Ge6, Ge4, Al112 and Ge16; Al112 is bonded to Cl114, Cl115, Ge2 and Ge110; Cl113 is bonded to Ge3.", "eV": {"r²SCAN+rVV10": -1.04, "HSE06-D3(BJ)": -1.37, "rev-vdW-DF2": -0.72, "RPBE": -0.01}, "agreement": "The slab's 3 methods with dispersion agree on the sign, and span 0.65 eV, or 63% of r²SCAN+rVV10's value."}], "rate_constants": {"about": "log₁₀ of rates in s⁻¹ over one saddle at one site, by harmonic transition-state theory. Each takes its method's energies, and r²SCAN+rVV10's quantum vibrations of the atoms that the zero-point terms cover, with those under 50 cm⁻¹ raised to that. The spread is that of the methods with dispersion. It isn't the whole error, since tunnelling, other paths, anharmonic motion and the other atoms' entropy are left out. None is given where a barrier is too low for the theory, or from a molecule that the method binds by under 3kT. They haven't been checked against measurements, and aren't rates of growth or etching.", "tables": [{"of": "From the gas over the saddle. It's for a free site and an ideal gas at 1 Torr, and holds while adsorbed molecules mostly desorb again. None is given where they would mostly fill the site.", "rates": [{"celsius": 500, "log10_per_second": {"r²SCAN+rVV10": null, "HSE06-D3(BJ)": null, "rev-vdW-DF2": 4.2, "RPBE": 0.7}}]}, {"of": "From the path's start over the saddle. The molecule can desorb instead, so this doesn't rank gases by how readily they react.", "rates": [{"celsius": 300, "log10_per_second": {"r²SCAN+rVV10": 4.7, "HSE06-D3(BJ)": 5.4, "rev-vdW-DF2": 4.8, "RPBE": 6.3}, "spread_in_decades": 0.7}, {"celsius": 400, "log10_per_second": {"r²SCAN+rVV10": 5.9, "HSE06-D3(BJ)": 6.4, "rev-vdW-DF2": 5.9, "RPBE": 7.2}, "spread_in_decades": 0.5}, {"celsius": 500, "log10_per_second": {"r²SCAN+rVV10": 6.7, "HSE06-D3(BJ)": 7.2, "rev-vdW-DF2": 6.7, "RPBE": 7.9}, "spread_in_decades": 0.5}]}]}, "states": {"about": "All of these are r²SCAN+rVV10's, unless a key names another method. An atom's number is its place in the cell, and a bonded neighbour is any atom within about 1.3 times the sum of the covalent radii, which at a saddle can be a mere contact. Energies count from the surface before the step, with any arriving gas far away. An imaginary wavenumber is from DFT's curvature along a direction that the optimiser's model gave, so its size is a lower limit. Bader's charges are left out where their basins were doubtful, and on a slab with covalent bonds between like atoms, where their signs can mislead. Löwdin's are on another scale, and are too positive by the electrons that their orbitals miss, as their mean shows. A slab's gap and edges are those of the whole thin slab at its k-points, surface states and underside included, so they aren't the material's own. Those points omit Γ, so they can overstate even the slab's gap, and serve only to compare states. Where a molecule has no bound empty level, its LUMO is a state of its box. The dipole is the whole cell's, and is positive where its positive end is on top.", "in_order": [{"state": "the surface before the step", "is": "a minimum", "bonded_neighbours_Å": {"Ge3": "Ge14 2.48, Ge17 2.48, Ge15 2.48", "Ge110": "Ge16 2.59, Ge2 2.62, Ge4 2.63, Ge6 2.63"}, "loewdin_charges_e": {"Ge3": -0.09, "Ge110": 0.11, "mean of all atoms": 0.03}, "gap_eV": {"r²SCAN+rVV10": 0.6, "HSE06-D3(BJ)": 0.87}, "band_edges_from_the_vacuum_eV": {"r²SCAN+rVV10": {"highest_filled": -4.81, "lowest_empty": -4.21}, "HSE06-D3(BJ)": {"highest_filled": -4.88, "lowest_empty": -4.01}}, "dipole_e_Å": -0.26}, {"state": "the arriving gas", "is": "a molecule of AlCl₃", "lengths_Å": {"Al112–Cl113": 2.07}, "bonded_neighbours_Å": {"Al112": "Cl114 2.07, Cl115 2.07, Cl113 2.07", "Cl113": "Al112 2.07"}, "loewdin_charges_e": {"Al112": 1.07, "Cl113": -0.28, "mean of all atoms": 0.06}, "homo_lumo_gap_eV": {"r²SCAN+rVV10": 6.51, "HSE06-D3(BJ)": 7.14}}, {"state": "the path's start", "is": "a minimum", "energy_eV": -1.63, "lengths_Å": {"Al112–Ge3": 2.51, "Cl113–Ge110": 3.27, "Al112–Cl113": 2.14}, "bonded_neighbours_Å": {"Ge3": "Ge14 2.44, Ge17 2.44, Ge15 2.44, Al112 2.51", "Ge110": "Ge2 2.60, Ge6 2.61, Ge16 2.62, Ge4 2.67", "Al112": "Cl115 2.14, Cl114 2.14, Cl113 2.14, Ge3 2.51", "Cl113": "Al112 2.14"}, "loewdin_charges_e": {"Ge3": -0.12, "Ge110": 0.19, "Al112": 0.8, "Cl113": -0.33, "mean of all atoms": 0.03}, "gap_eV": {"r²SCAN+rVV10": 0.61, "HSE06-D3(BJ)": 0.89}, "dipole_e_Å": -1.01}, {"state": "the saddle", "is": "a saddle", "energy_eV": -0.76, "lengths_Å": {"Al112–Ge3": 2.44, "Cl113–Ge110": 2.21, "Al112–Cl113": 3.87}, "angles_deg": {"Cl113–Al112–Ge3": 111, "Al112–Cl113–Ge110": 88}, "imaginary_wavenumber_per_cm": 25, "bonded_neighbours_Å": {"Ge3": "Ge14 2.43, Ge17 2.43, Ge15 2.44, Al112 2.44", "Ge110": "Cl113 2.21, Ge2 2.59, Ge6 2.59, Ge4 2.71, Ge16 2.85", "Al112": "Cl114 2.09, Cl115 2.09, Ge3 2.44", "Cl113": "Ge110 2.21"}, "loewdin_charges_e": {"Ge3": -0.16, "Ge110": 0.29, "Al112": 0.82, "Cl113": -0.25, "mean of all atoms": 0.03}, "gap_eV": {"r²SCAN+rVV10": 0.54, "HSE06-D3(BJ)": 0.81}, "dipole_e_Å": -0.7}, {"state": "the path's end", "is": "a minimum", "energy_eV": -0.76, "lengths_Å": {"Al112–Ge3": 2.44, "Cl113–Ge110": 2.2, "Al112–Cl113": 4.11}, "bonded_neighbours_Å": {"Ge3": "Ge14 2.43, Ge17 2.43, Ge15 2.44, Al112 2.44", "Ge110": "Cl113 2.20, Ge2 2.60, Ge6 2.61, Ge4 2.67, Ge16 2.85", "Al112": "Cl114 2.09, Cl115 2.09, Ge3 2.44", "Cl113": "Ge110 2.20"}, "loewdin_charges_e": {"Ge3": -0.16, "Ge110": 0.3, "Al112": 0.82, "Cl113": -0.25, "mean of all atoms": 0.03}, "gap_eV": {"r²SCAN+rVV10": 0.54, "HSE06-D3(BJ)": 0.82}, "dipole_e_Å": -0.69}]}, "structures": {"about": "Positions in Å of the reacting groups and the atoms that hold them, with the vacuum along +z. The slab is periodic in its plane, so two bonded atoms may be printed a cell apart. The minima and saddles are r²SCAN+rVV10's.", "the path's start": "Ge2 9.32 0.10 18.04; Ge3 5.77 2.00 18.42; Ge4 12.60 2.00 18.05; Ge6 9.31 3.91 18.05; Ge14 6.89 0.06 17.47; Ge15 3.53 2.01 17.47; Ge16 10.41 2.01 16.87; Ge17 6.89 3.95 17.47; Ge110 10.35 2.00 19.49; Al112 5.77 2.00 20.93; Cl113 7.82 2.00 21.56; Cl114 4.75 0.23 21.57; Cl115 4.75 3.78 21.57", "the saddle": "Ge2 9.34 0.16 18.09; Ge3 5.80 2.00 18.25; Ge4 12.49 2.00 18.11; Ge6 9.34 3.85 18.09; Ge14 6.94 0.01 17.44; Ge15 3.48 2.01 17.47; Ge16 10.38 2.01 16.82; Ge17 6.93 4.00 17.44; Ge110 10.26 2.00 19.66; Al112 5.98 2.01 20.68; Cl113 9.68 2.00 21.80; Cl114 5.93 0.20 21.73; Cl115 5.94 3.82 21.72", "the path's end": "Ge2 9.35 0.16 18.10; Ge3 5.79 2.00 18.23; Ge4 12.49 2.00 18.11; Ge6 9.35 3.85 18.10; Ge14 6.94 0.01 17.44; Ge15 3.48 2.01 17.47; Ge16 10.38 2.01 16.82; Ge17 6.94 4.00 17.44; Ge110 10.32 2.01 19.67; Al112 6.01 2.00 20.66; Cl113 9.95 2.01 21.84; Cl114 6.04 0.20 21.71; Cl115 6.04 3.81 21.71"}, "notes_on_the_results": {"doubts": ["At the saddle none of the step's own bonds is clearly forming or breaking: each is either well beyond a bond's length or little changed by the unstable mode, in which Cl113 moves most. So it's either a very loose saddle or that of another motion on the way, such as a group's turning. Values that rest on it are this path's, and a better path may lie lower.", "In the lowest product the surface's own Ge2–Ge110 parted too. The equation doesn't show that, and its energy includes it."]}, "run_times": ["relaxations with the learned potential PET-MAD and D3(BJ) (111 atoms): 57 s on 8 vCPUs (AMD EPYC).", "search for the step's paths with the learned potential PET-MAD and D3(BJ) (115 atoms): 1,911 s on 16 vCPUs (AMD EPYC).", "r²SCAN+rVV10 relaxation in our DFT code, with the learned potential PET-MAD choosing the steps, 4 runs (111 to 115 atoms): 97 to 275 s each on 16 vCPUs (AMD EPYC, AMD EPYC 9755).", "r²SCAN+rVV10 single point in our DFT code, with a search for lower electronic states, 7 runs (111 to 115 atoms): 331 to 1,106 s each on 16 vCPUs (AMD EPYC, AMD EPYC 9755, Intel Xeon, Intel Xeon 6975P-C).", "r²SCAN+rVV10 relaxation of a molecule in our DFT code, with the learned potential PET-MAD choosing the steps (4 atoms): 15 s on 8 vCPUs (AMD EPYC).", "r²SCAN+rVV10 single point of a molecule in our DFT code, with a search for lower electronic states (4 atoms): 17 s on 8 vCPUs (AMD EPYC).", "r²SCAN+rVV10 search for saddles and their ends in our DFT code, with the learned potential PET-MAD choosing the steps (115 atoms): 2,910 s on 16 vCPUs (Intel Xeon).", "rev-vdW-DF2 single point in our DFT code, with a search for lower electronic states, 2 runs (111 to 115 atoms): 651 to 1,041 s each on 16 vCPUs (AMD EPYC 9755, Intel Xeon).", "RPBE single point in our DFT code, with a search for lower electronic states, 2 runs (111 to 115 atoms): 260 to 706 s each on 16 vCPUs (AMD EPYC, AMD EPYC 9755).", "HSE06-D3(BJ) single point in our DFT code, with a search for lower electronic states (115 atoms): 39 s on one H100.", "rev-vdW-DF2 single point of a molecule in our DFT code, with a search for lower electronic states (4 atoms): 14 s on 8 vCPUs (AMD EPYC).", "RPBE single point of a molecule in our DFT code, with a search for lower electronic states (4 atoms): 5 s on 8 vCPUs (AMD EPYC).", "HSE06-D3(BJ) single point of a molecule in our DFT code, with a search for lower electronic states (4 atoms): 14 s on 8 vCPUs (AMD EPYC).", "HSE06-D3(BJ) single point in our DFT code, with a search for lower electronic states (111 atoms): 1,882 s on 32 vCPUs (Intel Xeon).", "rev-vdW-DF2 single points on 3 structures in our DFT code, with a search for lower electronic states (115 atoms): 2,398 s on 16 vCPUs (Intel Xeon).", "RPBE single points on 3 structures in our DFT code, with a search for lower electronic states (115 atoms): 957 s on 16 vCPUs (AMD EPYC).", "HSE06-D3(BJ) single points on 3 structures in our DFT code, with a search for lower electronic states (115 atoms): 113 s on one H100.", "r²SCAN+rVV10 force constants by finite differences in our DFT code, 4 runs (111 to 115 atoms): 1,346 to 3,765 s each on 16 vCPUs (AMD EPYC, Intel Xeon).", "r²SCAN+rVV10 force constants by finite differences in our DFT code (4 atoms): 72 s on 8 vCPUs (AMD EPYC).", "search for the lowest product with the learned potential PET-MAD and D3(BJ) (115 atoms): 408 s on 16 vCPUs (AMD EPYC)."]}